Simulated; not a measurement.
{"formula": "V2NiGe", "space_group": "P4/mmm", "property": "Bader charges", "method": {"name": "r²SCAN, with Bader's analysis of the density", "program": "our DFT code", "known_error": "In our tests on over 100 crystals, our DFT code's and VASP's mean charges of an element differed by 0.01 e in the median, and by about 0.3 e at most, in perchlorates, where our DFT code's match a calculation with all the electrons."}, "notes": ["A Bader charge is not an oxidation state: in a salt it's usually smaller, and in an alloy it also counts how the atoms share the space.", "Our own script averages the atoms' charges, and gives any maximum of the density on a bond between two like atoms of a non-metal or metalloid to those atoms.", "Electrons between the atoms, as in an electride, count as an atom's unless the density has a maximum there.", "The remaining notes are on the crystal's structure and ground state.", "r²SCAN can give a metal moments that are too large, or that the real one lacks, and can choose the wrong order."], "values": {"mean_charges_e": {"V": 0.74, "Ni": -0.73, "Ge": -0.75}, "mean_basin_volumes_Å3": {"V": 10.7, "Ni": 13.5, "Ge": 16.3}}, "structure": {"cell": {"a": 3.573, "c": 4.003}, "sites": [["V", "2e", 0, 0.5, 0.5], ["Ni", "1a", 0, 0, 0], ["Ge", "1c", 0.5, 0.5, 0]], "relaxed_in": "r²SCAN", "starting_structure": "a calculated one from the Alexandria database"}, "ground_state": {"method": "r²SCAN", "program": "our DFT code", "energy_above_hull_meV_per_atom": 16, "magnetic_order": "antiferromagnetic"}, "run_times": {"this_property": ["Our DFT code, r²SCAN single point with Bader charges (8 atoms, 2,028 k-points, spin-polarised): 29 s on 16 vCPUs (AMD EPYC)."]}}